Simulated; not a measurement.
{"fragment": "AlH(CH3)2", "formula": "AlC2H7", "face": "RuAl(110)", "about": "Part of a network of reactions for the thermal atomic layer deposition of RuAl on itself. The slab was cut from the crystal at rev-vdW-DF2's lattice (a = 2.993 Å), and is 6.3 Å thick, with its lowest 50% of atoms held and Al and Ru outermost. In rev-vdW-DF2 its surface energy is 42% above that of the lowest face that was tried, (100), at chemical potentials midway between those of the film's equilibria with its two neighbouring solids. In rev-vdW-DF2's tests of this slab with Cl, CO and an adatom, a finer k-mesh than the energies' moved an energy of adsorption by up to 0.007 eV (0.4%), a wider cell (where the site was the same) by 0.01 eV (0.6%), and more held layers by 0.05 eV (2.7%), where the percentages are of those energies' mean size. The clean slab has no moment in rev-vdW-DF2, but r²SCAN+rVV10 has a magnetic state that is 1 meV an atom lower, which isn't used.", "method": "Plane-wave PAW DFT. rev-vdW-DF2 made the structures and vibrations, from starts that learned potentials proposed, and r²SCAN+rVV10, optB88-vdW and RPBE are single points on those structures. optB88-vdW is close kin to rev-vdW-DF2, so their agreement shows little, and RPBE has no dispersion, so it binds large fragments too weakly. A star marks what is adsorbed. Each fragment is alone in its cell on a clean face, where a film that grows is crowded and rough. Energies are electronic, with no zero-point energy unless they say so. The slab is Al32Ru32, with its lowest 32 atoms held, in a cell of 1.01 nm² by 25 Å, with a dipole correction. Its k-mesh is 2×2 shifted for structures and 3×3 for energies, which are extrapolated from a Gaussian smearing of 0.2 eV. Each energy had a search for lower electronic states. rev-vdW-DF2's also tested for a magnet, and the other methods have spin only where it found one. Free molecules and solids were relaxed in rev-vdW-DF2 too, in cells and meshes of their own, and each method has one cutoff for them and the slab. Atoms count as bonded within 1.22 times the sum of their covalent radii plus 0.1 Å, and hollows of different stacking aren't told apart. Wavenumbers are with the slab held still, so by the reduced mass the stretch of a bond to one of its atoms is too low, by up to about half where that atom is much the lighter.", "search": "The learned potential PET-MAD relaxed 112 starts, which were made by bringing the free molecule down onto the face, and as that could put its centre on the slab, 48 more that were docked. It then tried 64 changes to the lowest. Another learned potential relaxed 144 more starts. DFT relaxed 6 of the proposed structures. Its state came from none of those searches' starts, but from a second search or a saddle's descent.", "known_errors": ["Against 9 binding energies of H, O and small molecules on Ru, Rh and Ir, derived from measurements, the mean absolute error was 0.33 eV (29% of the mean size) in rev-vdW-DF2, 0.49 (43%) in r²SCAN+rVV10, 0.33 (29%) in optB88-vdW and 0.29 (25%) in RPBE. In rev-vdW-DF2, all of them were too strong. RPBE's error is mostly that of NH₃ and two alkanes, which it binds too weakly or not at all. In rev-vdW-DF2, 7 differences between them of over 0.2 eV (0.61 on average) were 25% off, and 100% had the right sign. So rev-vdW-DF2 missed our pass mark (0.2 eV and 25%, with differences under 50% off and 85% right in sign). Trends between faces are barely tested. No measured case had a halogen, a precursor or a large ligand, or was on Mo or a compound.", "In all 26 whole reactions that were checked against tabulated enthalpies (of metal halides, carbonyls and RuO₄), all four methods put the way from the gaseous precursor to the film too far uphill, by a mean 1.6 to 1.9 eV a molecule (47% to 57% of the mean size). Their spread doesn't show this error, and how it's shared among the steps is unknown.", "A random 75 early fragments were searched again, about three times as hard and from another seed. In rev-vdW-DF2 that found a state over 0.1 eV lower (3% of a mean formation energy) in 6 of them, by at most 0.8 eV. The larger ones among them had had about 50 to 65 starts on PET-MAD, where later ones have 112."], "first_starts_that_became_something_else_on_PET-MAD": {"Al(CH3)* + CH3* + H*": 7, "AlH(CH3)* + CH3*": 5, "Al(CH3)2* + H*": 4}, "adsorption_energy_eV": {"reaction": "AlH(CH3)2(g) → AlH(CH3)2*", "rev-vdW-DF2": -2.81, "r²SCAN+rVV10": -3.19, "optB88-vdW": -2.68, "RPBE": -1.97, "range": "1.22 eV, 46% of their mean size (0.51 eV without RPBE)", "signs": "agree"}, "formation_energy_eV": {"reaction": "Al(solid) + 2 CH4(g) → AlH(CH3)2* + 0.5 H2(g)", "rev-vdW-DF2": -1.02, "r²SCAN+rVV10": -1.24, "optB88-vdW": -1.07, "RPBE": -0.16, "range": "1.08 eV, 124% of their mean size (0.22 eV without RPBE)", "signs": "agree"}, "desorption": {"about": "Whole, by detailed balance with an ideal gas, assuming that every collision sticks with no barrier, on 15 sites a nm². It may react sooner. The adsorbate's atoms vibrate harmonically on a rigid slab, with imaginary modes and those under 50 cm⁻¹ raised to that, which understates the entropy of what is loosely bound.", "°C": [200, 300, 400], "rev-vdW-DF2_zero_point_change_on_adsorbing_eV": 0.04, "free_energy_of_adsorption_at_10_Pa_eV": {"rev-vdW-DF2": [-1.46, -1.19, -0.92], "r²SCAN+rVV10": [-1.84, -1.58, -1.31], "optB88-vdW": [-1.33, -1.06, -0.79], "RPBE": [-0.62, -0.35, -0.09]}, "log10_rate_constant_per_s": {"rev-vdW-DF2": [-11.5, -6.5, -3.0], "r²SCAN+rVV10": [-15.6, -9.9, -5.8], "optB88-vdW": [-10.2, -5.3, -2.0], "RPBE": [-2.6, 0.9, 3.3], "range": [13.0, 10.8, 9.1], "range_without_RPBE": [5.4, 4.6, 3.8]}}, "in_rev-vdW-DF2": {"bonded": "Al to 1 Al and 2 Ru; C to 1 Ru; H to 1 Ru", "bonds_to_the_slab_Å": {"Al1–Ru(s)": [2.47, 2.52], "Al1–Al(s)": [2.75], "C6–Ru(s)": [2.33], "H10–Ru(s)": [1.68]}, "own_bonds_Å": {"Al1–C2": 1.96, "Al1–C6": 2.18, "Al1–H10": 1.96}, "bader_charge_e": 0.41, "bader_charges_e": {"Al1": 2.02, "C2": -0.71, "C6": -0.52}, "work_function_eV": {"clean": 4.91, "with_it": 4.62}, "d_band_centre_of_the_bonded_atoms_when_clean_eV": -0.83, "largest_move_of_a_slab_atom_Å": 0.23, "wavenumbers_cm-1": "51 68 96 108 154 179 204 238 282 290 396 604 615 632 668 683 685 1180 1227 1371 1396 1399 1420 1717 2778 2926 2972 2997 3010 3022", "poses_and_their_eV_above_it_on_the_structures_mesh": [["Al to 1 Al and 2 Ru; C to 1 Ru; H to 1 Ru", 0.0], ["Al to 2 Al and 2 Ru; H to 1 Ru", 0.22]], "structure_Å": "Al1 0.00 0.00 2.05; C2 0.92 -0.25 3.76; H3 2.00 -0.06 3.64; H4 0.80 -1.26 4.17; H5 0.55 0.46 4.52; C6 -1.89 -1.01 2.44; H7 -2.98 -1.07 2.36; H8 -1.55 -1.89 3.01; H9 -1.80 -0.13 3.13; H10 0.47 1.87 1.69; Al(s) 1.33 -1.11 -0.08; Ru(s) -1.27 -1.14 0.20; Ru(s) 0.51 1.41 0.08"}, "doubts": ["Some of these results are doubtful; see the notes after them."], "notes_on_the_results": {"doubts": ["In DFT 3 of its 6 starts didn't stay whole, and the lowest of those became Al(CH3)* + CH3* + H*, so this minimum may be a high and short-lived one, whose energy is no guide to how strongly the face binds it."]}, "run_times": ["a search for a fragment's poses with the learned potential PET-MAD (74 atoms): 689 s on 16 vCPUs (AMD EPYC).", "relaxations with a learned potential, and not DFT (74 atoms): 27 s on one shared H100.", "rev-vdW-DF2 relaxation of a slab, 7 runs (64 to 74 atoms): 22 to 246 s each on 16 vCPUs (AMD EPYC, Intel Xeon).", "rev-vdW-DF2 single point on a slab, with a search for lower electronic states, 3 runs (64 to 74 atoms): 15 to 615 s each on 16 vCPUs (AMD EPYC, Intel Xeon).", "r²SCAN+rVV10 single point on a slab, with a search for lower electronic states, 2 runs (64 to 74 atoms): 95 to 202 s each on 16 vCPUs (AMD EPYC, Intel Xeon).", "optB88-vdW single point on a slab, with a search for lower electronic states, 2 runs (64 to 74 atoms): 29 to 32 s each on 16 vCPUs (AMD EPYC).", "RPBE single point on a slab, with a search for lower electronic states, 2 runs (64 to 74 atoms): 24 to 26 s each on 16 vCPUs (AMD EPYC).", "rev-vdW-DF2 force constants of an adsorbate by finite differences in the DFT code, 2 runs (74 atoms): 296 to 303 s each on 16 vCPUs (AMD EPYC)."]}